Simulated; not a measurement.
{"formula": "Ca3Rh", "space_group": "Pnma", "property": "plasma frequency and Fermi velocity", "method": {"name": "r²SCAN", "program": "The DFT code and BoltzTraP2 26.3.1", "known_error": "In our tests on 28 metals, its plasma frequencies missed the measured ones by 13% in the median and were mostly too high, most of all in the magnets Fe and FeSn, at 1.7 and 2.6 times the measured."}, "notes": ["BoltzTraP2 interpolated the bands from 1408 irreducible k-points. The sums over the Fermi surface are at 300 K, without spin–orbit coupling. The plasma frequency is Drude's, unscreened. All electrons are taken to have one mean free path λ, which isn't calculated. Correlations that make electrons heavier are left out."], "values": {"plasma_frequency_eV": 2.59, "rms_fermi_velocity_1e5_m_per_s": 3.8, "resistivity_times_mean_free_path_1e-16_ohm_m2": 29.3, "lowest_plasma_frequency_eV": 2.31, "highest_plasma_frequency_eV": 2.83, "resistivity_times_mean_free_path_along_best_axis_1e-16_ohm_m2": 24.7, "resistivity_times_mean_free_path_along_worst_axis_1e-16_ohm_m2": 34.7}, "structure": {"cell": {"a": 7.673, "b": 9.492, "c": 6.494}, "sites": [["Ca", "4c", 0.0454, 0.25, 0.1435], ["Ca", "8d", 0.1668, 0.069, 0.6616], ["Rh", "4c", 0.3755, 0.25, 0.9587]], "relaxed_in": "r²SCAN", "starting_structure": "a calculated one from the Alexandria database"}, "ground_state": {"method": "r²SCAN", "program": "dft", "energy_above_hull_meV_per_atom": 0, "magnetic_order": "none"}, "notes_on_the_results": {"notes": ["The plasma frequency is 2.83 eV along c, 2.59 along b and 2.31 along a, with a root mean square of 2.59. On their own k-mesh, these sums have 0.52 states per eV and atom at the Fermi level.", "The resistivity times λ is 24.7 × 10⁻¹⁶ Ω m² along c, 30.3 along b and 34.7 along a, with a harmonic mean of 29.3."]}, "run_times": {"this_property": ["r²SCAN single point with band energies, 10 runs (16 atoms, 96 k-points): from 15 s (bands at 39 k-points) to 50 s (bands at 704 k-points) on 16 vCPUs (AMD EPYC), summing to 5.6 min.", "BoltzTraP2, band interpolation and Boltzmann transport, 5 runs (16 atoms): from 2 s (7 bands, 39 irreducible k-points) to 11 s (8 bands, 1,408 irreducible k-points) on 4 vCPUs (AMD EPYC), summing to 23 s.", "Together these used 92 vCPU-minutes."]}}